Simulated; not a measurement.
{"material": "amorphous Si₅₀B₄₅Al₅ oxide", "nominal_atomic_percent": {"Al": 1.82, "B": 16.36, "O": 63.64, "Si": 18.18}, "how_its_cells_were_made": "The learned potential PET-MAD-S 1.6 cooled 6 melts of about 99 atoms (starting temperature 4100 to 4500 K) at 110 to 120 K/ps, with its pressure corrected to DFT's, to 45% of their starting temperature, and then to 300 K in a few ps. VASP, in r²SCAN+rVV10 without spin, then relaxed each glass's atoms and volume at 0 K. Springs kept the hot anions from pairing. So fast a quench leaves more disorder than a real glass has, and the composition may really crystallise or unmix.", "cell": "Number 3 of 6. One cell's values scatter about the glass's.", "atoms_in_the_cell": {"Al": 2, "B": 16, "O": 63, "Si": 18}, "structure": {"method": "A learned potential's quench, last relaxed in r²SCAN+rVV10 by our DFT code.", "cubic_cell_side_angstrom": 10.94, "positions_angstrom": {"Al": [[7.85, 4.78, 5.61], [2.16, 1.72, 1.77]], "B": [[9.07, 7.13, 4.18], [2.4, 3.15, 4.03], [3.52, 5.41, 3.79], [0.63, 2.71, 8.85], [2.87, 3.93, 9.04], [4.25, 8.45, 7.02], [9.03, 4.01, 1.19], [10.04, 6.44, 6.35], [2.27, 10.12, 3.34], [10.07, 10.71, 7.27], [0.39, 0.99, 10.47], [0.07, 2.12, 3.73], [5.74, 4.4, 4.29], [0.02, 9.79, 0.47], [8.53, 5.7, 10.85], [9.2, 1.98, 2.4]], "O": [[8.87, 5.57, 9.54], [7.52, 0.94, 10.46], [3.0, 5.3, 8.8], [7.34, 6.18, 0.32], [10.23, 1.28, 2.96], [10.41, 3.44, 8.91], [5.22, 7.76, 7.64], [1.65, 7.7, 8.27], [1.02, 1.65, 0.51], [3.36, 2.95, 1.48], [4.98, 4.95, 0.41], [1.3, 7.57, 1.99], [7.06, 4.51, 4.08], [3.41, 7.84, 6.12], [5.23, 7.54, 10.67], [5.82, 0.15, 8.72], [5.72, 2.44, 0.62], [2.52, 4.49, 3.98], [1.8, 3.31, 8.45], [7.82, 7.46, 3.84], [7.78, 7.62, 7.83], [10.66, 7.63, 6.44], [6.1, 8.34, 2.04], [5.64, 1.23, 4.33], [1.28, 9.35, 0.1], [10.2, 7.61, 3.66], [4.09, 9.8, 7.22], [10.11, 5.46, 7.27], [7.13, 9.99, 3.8], [0.97, 9.64, 3.55], [8.0, 1.48, 1.99], [5.4, 8.07, 4.53], [5.26, 3.62, 5.35], [6.09, 5.75, 9.01], [1.32, 2.55, 3.25], [9.51, 3.33, 2.26], [4.57, 1.43, 6.74], [7.67, 9.37, 9.75], [10.59, 2.54, 4.92], [2.52, 0.24, 2.56], [5.59, 10.13, 0.19], [3.29, 9.44, 3.97], [10.48, 10.86, 10.73], [0.53, 5.73, 9.56], [10.05, 8.26, 8.93], [8.24, 1.13, 4.96], [3.58, 8.78, 1.27], [6.42, 10.59, 6.23], [8.57, 3.37, 6.31], [8.88, 10.07, 7.53], [6.73, 5.72, 6.5], [3.17, 6.73, 3.82], [3.16, 2.24, 4.66], [0.32, 9.99, 7.37], [10.26, 9.22, 1.5], [10.03, 1.07, 6.88], [8.14, 3.42, 0.32], [4.82, 5.08, 3.52], [0.53, 1.39, 9.17], [2.5, 7.0, 10.65], [9.21, 6.14, 5.23], [9.41, 5.28, 0.91], [3.74, 3.24, 9.84]], "Si": [[8.56, 8.83, 8.53], [5.13, 8.72, 0.82], [6.61, 8.49, 3.55], [4.44, 3.41, 0.37], [0.18, 8.52, 2.7], [6.65, 10.61, 10.0], [4.67, 2.13, 5.28], [5.87, 6.07, 10.57], [1.94, 6.44, 9.27], [5.21, 0.02, 7.25], [7.29, 2.07, 0.63], [10.21, 5.04, 8.83], [3.78, 8.03, 4.56], [6.43, 6.68, 7.72], [6.88, 0.28, 4.81], [9.29, 2.04, 5.82], [0.28, 8.42, 7.78], [2.18, 8.16, 0.76]]}}, "density": {"method": "The volume that VASP's r²SCAN+rVV10 gave after the learned potential's quench.", "known_error": "It was 4% from the measured density (root mean square) in 45 oxide glasses and dense films.", "g_per_cm3": 2.21}, "thermal_conductivity": {"method": "Calculated by the harmonic theory of Allen and Feldman, in r²SCAN+rVV10 without spin, by our plane-wave PAW DFT code. That relaxed the cell's atoms again at its volume, to 0.003 eV/Å, and found its force constants by perturbation theory, at 500 eV and Γ. They were interpolated to 4×4×4 wavevectors, with the long-ranged forces of the Born charges. A mode's diffusivity sums its couplings to the others by the heat flux, and we gave that sum's delta function a Gaussian's standard deviation of 1.8 meV, which is four spacings of the lower half of the modes. The modes have Bose–Einstein statistics, and the structure is frozen at every temperature. Anharmonicity, the long free paths of sound waves, any electrons' heat and a film's interfaces are left out.", "known_error": "It usually reads low, and it failed its check on films. For about 55 bulk oxide glasses at room temperature, it gave a median 0.8 of the measured value, and 0.65 to 1.1 for eight in ten. About a quarter of those were measured as diffusivities, which we multiplied by our own heat capacities. For 19 oxide and nitride films the median was 0.8 too, but that range was 0.5 to 1.6, and it predicted the changes between one laboratory's films no better than assuming none. In–Zn and In–Ga–Zn oxides read 0.45 to 0.75, and no oxide of Hf or Zr could be checked. Other temperatures are nearly unchecked, and the cold values can be much lower still, as Si₃N₄'s was at 100 K.", "at_300_k_w_per_m_k": 0.745, "along_x_y_and_z_at_300_k_w_per_m_k": [0.735, 0.843, 0.658], "by_temperature_w_per_m_k": {"100 K": 0.372, "150 K": 0.506, "200 K": 0.606, "250 K": 0.684, "300 K": 0.745, "400 K": 0.835, "500 K": 0.896, "600 K": 0.938}}, "dielectric_response": {"method": "Perturbation theory in r²SCAN+rVV10 by our DFT code, on a shifted 2×2×2 mesh, with the ions' part from the harmonic modes at Γ. One soft mode can dominate that part in a cell.", "known_error": "These weren't themselves checked against measurements. In 356 oxide cells both constants were a median 2% above those of a method in VASP, whose static constant erred by about 25% against measured oxides. That one was 1.6 to 1.8 times too high for five of nine films with much La or Zr, and only 0.4 to 0.6 of the four highest measured constants, those of Nb₂O₅, SrTa₂O₆, LaLuO₃ and a bismuth borate.", "electronic_dielectric_constant": 2.22, "static_dielectric_constant": 3.82, "mean_born_charges_e": {"Al": 2.74, "B": 2.21, "O": -1.57, "Si": 3.23}}, "run_times": ["r²SCAN+rVV10 relaxation, perturbation theory with a field and Allen–Feldman sums in our DFT code (99 atoms): 360 s on 16 vCPUs (AMD EPYC)."]}